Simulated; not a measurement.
{"material": "Mo₅Si₃ on O-terminated diamond(001)", "family": "contacts to diamond", "design": {"semiconductor": "diamond", "face": "(001)", "contact": "Mo5Si3", "termination": "O"}, "name": "Mo₅Si₃ on O-terminated diamond(001)", "semiconductor": "diamond", "semiconductor_face": "(001)", "contact": "Mo5Si3", "contact_structure": "relaxed from COD 1537674", "contact_space_group": "I4/mcm", "spin": "none, so any magnetic order is left out", "terminating_element": "O", "segregated_element": null, "method": "Periodic cells of alternating semiconductor and contact, each with two interfaces and its own orientation of the contact, which takes the strain. The learned potential PET-MAD chose each cell's endings and arrangement. Our DFT code then relaxed all but the semiconductor's middle in r²SCAN (PAW, 480 eV). A barrier joins r²SCAN's Fermi level to the bulk's HSE06 band edges through the electrostatic potential in that middle, with spin–orbit coupling in the valence edge. It and the interface energy are means of the cell's two interfaces. The interface energy is against the bulk semiconductor and the strained contact, whose strain energy is the learned potential's, at the chemical potentials given, which are in the middle of any range that is left free, and against the pure element for any added atoms. That with no reservoir has each cell at the potentials that favour it least, of those that the two crystals allow. A relaxation has settled once its forces are under 0.12 eV/Å and the next step promises under 0.03 eV, or once they are under 0.35 eV/Å and two steps have gained under 0.03 eV.", "check_against_measurements": {"summary": "This method failed its comparison with measurements on such contacts. Against published hole barriers of 38 contacts on bare or terminated diamond, it was 0.62 eV off (root mean square), and 0.31 eV too high on average. The difference between two contacts or terminations was 0.66 eV off, which ties with the 0.67 eV of predicting none. Compounds and interface energies are unchecked. That comparison came before terminated faces were made to keep their order, and a rerun of most of those cases was no better. The calculated gap is 5.30 eV, against a measured 5.47 (as quoted by Baumann and Nemanich, Journal of Applied Physics 83, 2072, 1998). So these values are this method's, and aren't known to be a real contact's.", "properties": {}}, "notes": ["the interface energy includes the added atoms' binding, against their own gas or crystal, so it can be negative", "every interface is clean and at 0 K; the search lets the outer 3 to 4 Å of each crystal mix, which for a reactive metal can take up most or all of the contact, as that may be only 11 Å thick", "the search is short and can miss the lowest arrangement, and the barriers have no image lowering or band bending", "the k-mesh is shifted to leave out the zone's centre, so states at a band's very edge aren't sampled; a negative barrier means that the Fermi level lies in the band, and its size is rough", "VASP supplied the band edges' small steps from the k-mesh to the true extrema, and the spin–orbit shift", "each face has one terminating atom for each of its outer atoms, and the search favoured arrangements that keep that layer on it under the contact"], "electron_barrier_eV": 3.04, "hole_barrier_eV": 2.25, "hse06_band_gap_eV": 5.3, "interface_energy_J_per_m2": -1.6, "interface_energy_with_no_reservoir_J_per_m2": -1.6, "values_are": "means over the cells", "cells_without_a_result": 0, "barrier_standard_error_eV": 0.44, "barrier_standard_error_is": "from these cells' scatter", "chemical_potentials_against_the_elements_eV": {"C": 0.0, "Mo": -0.32, "Si": -0.53}, "cells": [{"contact_face": "(100)", "contact_strains_percent": [4.5, 2.9], "area_angstrom2": 50.7, "formula": "C176Mo30O16Si18", "electron_barrier_eV": 2.6, "hole_barrier_eV": 2.7, "interface_energy_J_per_m2": -1.29, "rough_electron_barriers_at_the_semiconductors_upper_and_lower_faces_from_the_field_in_its_middle_eV": [2.94, 2.26], "k_mesh": [6, 4, 1], "largest_force_eV_per_angstrom": 0.132, "relaxation_settled": true, "thickest_mixed_layer_angstrom": 0.0, "contact_atoms": 48, "contact_atoms_over_3.6_angstrom_from_the_semiconductors": 41, "structure_from_the_learned_potential": {"lattice_angstrom": [[5.035, 0.0, 0.0], [0.0, 10.071, 0.0], [-2.514, 3.479, 36.915]], "species": ["Mo", "Mo", "Mo", "Mo", "Si", "Si", "Mo", "Mo", "Si", "Si", "Mo", "Mo", "Mo", "Mo", "O", "O", "O", "O", "O", "O", "O", "O", "C", "C", "C", "C", "C", "C", "C", "C", "C", "C", "C", "C", "C", "C", "C", "C", "C", "C", "C", "C", "C", "C", "C", "C", "C", "C", "C", "C", "C", "C", "C", "C", "C", "C", "C", "C", "C", "C", "C", "C", "C", "C", "C", "C", "C", "C", "C", "C", "C", "C", "C", "C", "C", "C", "C", "C", "C", "C", "C", "C", "C", "C", "C", "C", "C", "C", "C", "C", "C", "C", "C", "C", "C", "C", "C", "C", "C", "C", "C", "C", "C", "C", "C", "C", "C", "C", "C", "C", "C", "C", "C", "C", "C", "C", "C", "C", "C", "C", "C", "C", "C", "C", "C", "C", "C", "C", "C", "C", "C", "C", "C", "C", "C", "C", "C", "C", "C", "C", "C", "C", "C", "C", "C", "C", "C", "C", "C", "C", "C", "C", "C", "C", "C", "C", "C", "C", "C", "C", "C", "C", "C", "C", "C", "C", "C", "C", "C", "C", "C", "C", "C", "C", "C", "C", "C", "C", "C", "C", "C", "C", "C", "C", "C", "C", "C", "C", "C", "C", "C", "C", "C", "C", "C", "C", "C", "C", "O", "O", "O", "O", "O", "O", "O", "O", "Si", "Si", "Mo", "Mo", "Si", "Si", "Mo", "Mo", "Mo", "Mo", "Si", "Si", "Mo", "Mo", "Mo", "Mo", "Si", "Si", "Mo", "Mo", "Si", "Mo", "Mo", "Si", "Mo", "Mo", "Si", "Si", "Mo", "Mo", "Mo", "Mo", "Si", "Si"], "cartesian_positions_angstrom": [[2.522, 1.454, -14.698], [0.006, 5.933, -14.69], [1.261, 8.717, -14.032], [3.773, 8.717, -14.03], [1.269, 3.684, -13.895], [3.774, 3.688, -13.894], [0.002, 1.362, -13.252], [2.522, 6.034, -13.227], [2.522, 0.491, -12.419], [0.007, 6.926, -12.408], [0.008, 4.388, -11.798], [2.528, 3.04, -11.726], [0.015, 9.412, -11.628], [2.527, 8.08, -11.537], [1.236, 3.794, -10.234], [3.812, 3.8, -10.234], [3.813, 8.843, -10.105], [1.245, 8.839, -10.103], [0.009, 1.227, -9.712], [2.526, 6.343, -9.696], [0.01, 6.306, -9.683], [2.525, 1.268, -9.67], [0.846, 3.773, -8.9], [4.203, 3.776, -8.9], [3.8, 6.307, -8.854], [3.802, 1.248, -8.854], [1.244, 6.304, -8.851], [1.24, 1.249, -8.851], [4.21, 8.813, -8.802], [0.841, 8.807, -8.804], [1.22, 2.524, -8.034], [1.227, 5.028, -8.034], [3.816, 5.032, -8.037], [3.826, 2.523, -8.036], [3.821, 7.557, -7.993], [3.818, 10.071, -7.99], [1.223, 7.554, -7.992], [1.222, 10.067, -7.992], [2.524, 2.543, -7.176], [2.523, 5.003, -7.172], [2.522, 7.578, -7.143], [2.52, 10.047, -7.144], [0.005, 2.498, -7.091], [0.002, 5.054, -7.091], [5.039, 0.038, -7.06], [5.039, 7.527, -7.059], [2.518, 3.773, -6.254], [2.522, 6.29, -6.261], [2.523, 1.264, -6.258], [2.525, 8.815, -6.23], [0.006, 3.774, -6.219], [5.036, 8.818, -6.2], [5.039, 6.287, -6.197], [0.003, 1.269, -6.192], [3.776, 3.778, -5.348], [1.268, 3.78, -5.341], [1.271, 6.29, -5.34], [3.773, 1.268, -5.334], [3.771, 6.288, -5.34], [1.27, 1.266, -5.337], [1.266, 8.811, -5.335], [3.778, 8.811, -5.327], [3.77, 2.524, -4.448], [1.265, 2.52, -4.45], [3.772, 5.035, -4.45], [1.263, 10.072, -4.449], [1.264, 5.038, -4.448], [3.771, 10.074, -4.447], [3.77, 7.548, -4.446], [1.265, 7.552, -4.447], [2.518, 7.553, -3.561], [2.518, 0.0, -3.561], [2.518, 2.518, -3.561], [2.518, 5.036, -3.561], [0.0, 7.553, -3.561], [0.0, 0.0, -3.561], [0.0, 2.518, -3.561], [5.036, 5.036, -3.561], [2.518, 8.812, -2.67], [2.518, 1.259, -2.67], [2.518, 3.777, -2.67], [2.518, 6.294, -2.67], [0.0, 8.812, -2.67], [0.0, 1.259, -2.67], [5.036, 3.777, -2.67], [5.036, 6.294, -2.67], [3.777, 6.294, -1.78], [3.777, 8.812, -1.78], [3.777, 1.259, -1.78], [3.777, 3.777, -1.78], [1.259, 6.294, -1.78], [1.259, 8.812, -1.78], [1.259, 1.259, -1.78], [1.259, 3.777, -1.78], [3.777, 7.553, -0.89], [3.777, 10.071, -0.89], [3.777, 2.518, -0.89], [3.777, 5.036, -0.89], [1.259, 7.553, -0.89], [1.259, 10.071, -0.89], [1.259, 2.518, -0.89], [1.259, 5.036, -0.89], [0.0, 5.036, 0.0], [0.0, 7.553, 0.0], [0.0, 0.0, 0.0], [0.0, 2.518, 0.0], [2.518, 5.036, 0.0], [2.518, 7.553, 0.0], [2.518, 0.0, 0.0], [2.518, 2.518, 0.0], [0.0, 6.294, 0.89], [0.0, 8.812, 0.89], [0.0, 1.259, 0.89], [5.036, 3.777, 0.89], [2.518, 6.294, 0.89], [2.518, 8.812, 0.89], [2.518, 1.259, 0.89], [2.518, 3.777, 0.89], [1.259, 3.777, 1.78], [1.259, 6.294, 1.78], [1.259, 8.812, 1.78], [1.259, 1.259, 1.78], [3.777, 3.777, 1.78], [3.777, 6.294, 1.78], [3.777, 8.812, 1.78], [3.777, 1.259, 1.78], [1.259, 5.036, 2.67], [1.259, 7.553, 2.67], [1.259, 0.0, 2.67], [1.259, 2.518, 2.67], [3.777, 5.036, 2.67], [3.777, 7.553, 2.67], [3.777, 0.0, 2.67], [3.777, 2.518, 2.67], [2.518, 2.518, 3.561], [2.518, 5.036, 3.561], [2.518, 7.553, 3.561], [2.518, 0.0, 3.561], [5.036, 2.518, 3.561], [5.036, 5.036, 3.561], [5.036, 7.553, 3.561], [0.0, 0.0, 3.561], [0.001, 1.258, 4.449], [2.517, 3.777, 4.449], [2.518, 8.814, 4.451], [5.037, 6.295, 4.445], [-0.002, 3.775, 4.45], [-0.002, 8.814, 4.444], [2.518, 6.29, 4.446], [2.518, 1.261, 4.45], [3.78, 6.29, 5.332], [1.251, 8.808, 5.335], [3.781, 1.26, 5.34], [1.257, 3.772, 5.339], [3.774, 3.77, 5.339], [3.783, 8.814, 5.338], [1.256, 1.262, 5.342], [1.258, 6.292, 5.335], [1.256, 7.549, 6.223], [3.778, 7.548, 6.216], [3.777, 2.514, 6.237], [3.779, 0.005, 6.23], [3.783, 5.031, 6.224], [1.256, 2.518, 6.237], [1.253, 5.033, 6.226], [1.254, 0.0, 6.225], [2.519, 5.039, 7.082], [5.033, 7.539, 7.108], [2.52, 7.564, 7.105], [2.515, 2.504, 7.115], [2.515, -0.01, 7.116], [5.037, 0.011, 7.118], [5.035, 2.531, 7.138], [5.035, 5.023, 7.144], [2.514, 3.775, 7.947], [5.035, 8.782, 7.965], [2.513, 6.322, 7.961], [2.514, 8.832, 8.029], [5.032, 1.324, 8.027], [2.52, 1.2, 8.02], [5.041, 6.262, 8.033], [5.036, 3.774, 8.086], [1.219, 8.81, 8.89], [3.813, 8.806, 8.886], [1.296, 6.29, 8.897], [3.74, 6.297, 8.89], [3.697, 3.776, 8.914], [1.334, 3.766, 8.918], [3.777, 1.262, 8.942], [1.256, 1.263, 8.934], [4.189, 10.056, 9.708], [0.84, 10.061, 9.708], [1.668, 5.044, 9.717], [3.363, 5.05, 9.714], [1.257, 7.553, 9.736], [3.78, 7.553, 9.736], [1.672, 2.507, 9.786], [3.358, 2.512, 9.781], [0.003, 7.523, 10.564], [2.522, 7.592, 10.562], [1.22, 10.024, 11.041], [3.819, 10.024, 11.045], [1.341, 5.03, 11.066], [3.692, 5.034, 11.064], [1.342, 2.648, 11.13], [3.698, 2.655, 11.124], [2.52, 3.879, 11.791], [0.003, 0.29, 12.161], [0.005, 5.178, 12.831], [2.521, 9.378, 12.916], [1.283, 7.21, 13.498], [3.763, 7.212, 13.502], [1.23, 2.16, 13.507], [3.819, 2.163, 13.508], [2.524, 4.888, 14.17], [0.006, 9.379, 14.306], [0.007, 3.89, 15.017], [2.526, 0.48, 15.066], [0.01, 6.395, 15.627], [2.522, 7.973, 15.657], [2.527, 2.916, 16.057], [0.007, 1.353, 16.089], [0.004, 8.829, 16.696], [2.524, 5.495, 16.609], [0.008, 4.398, 17.488], [2.525, 9.945, 17.514], [1.264, 2.139, 18.208], [1.267, 7.155, 18.249], [3.778, 7.152, 18.25], [3.783, 2.139, 18.208], [2.524, 4.396, 18.902], [0.008, 9.946, 18.933], [0.006, 5.476, 19.808], [2.526, 8.838, 19.817], [2.526, 1.324, 20.341], [0.005, 2.928, 20.337], [0.01, 7.926, 20.864], [2.523, 6.397, 20.866], [2.522, 3.841, 21.338], [0.01, 0.407, 21.354]]}, "structure_relaxed_in_r2scan": {"lattice_angstrom": [[5.035, 0.0, 0.0], [0.0, 10.071, 0.0], [-2.517, 3.374, 36.983]], "species": ["Mo", "Mo", "Mo", "Mo", "Si", "Si", "Mo", "Mo", "Si", "Si", "Mo", "Mo", "Mo", "Mo", "O", "O", "O", "O", "O", "O", "O", "O", "C", "C", "C", "C", "C", "C", "C", "C", "C", "C", "C", "C", "C", "C", "C", "C", "C", "C", "C", "C", "C", "C", "C", "C", "C", "C", "C", "C", "C", "C", "C", "C", "C", "C", "C", "C", "C", "C", "C", "C", "C", "C", "C", "C", "C", "C", "C", "C", "C", "C", "C", "C", "C", "C", "C", "C", "C", "C", "C", "C", "C", "C", "C", "C", "C", "C", "C", "C", "C", "C", "C", "C", "C", "C", "C", "C", "C", "C", "C", "C", "C", "C", "C", "C", "C", "C", "C", "C", "C", "C", "C", "C", "C", "C", "C", "C", "C", "C", "C", "C", "C", "C", "C", "C", "C", "C", "C", "C", "C", "C", "C", "C", "C", "C", "C", "C", "C", "C", "C", "C", "C", "C", "C", "C", "C", "C", "C", "C", "C", "C", "C", "C", "C", "C", "C", "C", "C", "C", "C", "C", "C", "C", "C", "C", "C", "C", "C", "C", "C", "C", "C", "C", "C", "C", "C", "C", "C", "C", "C", "C", "C", "C", "C", "C", "C", "C", "C", "C", "C", "C", "C", "C", "C", "C", "C", "C", "O", "O", "O", "O", "O", "O", "O", "O", "Si", "Si", "Mo", "Mo", "Si", "Si", "Mo", "Mo", "Mo", "Mo", "Si", "Si", "Mo", "Mo", "Mo", "Mo", "Si", "Si", "Mo", "Mo", "Si", "Mo", "Mo", "Si", "Mo", "Mo", "Si", "Si", "Mo", "Mo", "Mo", "Mo", "Si", "Si"], "cartesian_positions_angstrom": [[2.52, 1.493, -14.772], [0.002, 5.967, -14.775], [1.264, 8.762, -14.094], [3.775, 8.762, -14.095], [1.263, 3.728, -13.963], [3.777, 3.728, -13.964], [0.002, 1.412, -13.249], [2.52, 6.054, -13.235], [2.52, 0.522, -12.497], [0.002, 6.948, -12.499], [0.002, 4.431, -11.846], [2.52, 3.062, -11.819], [0.002, 9.445, -11.687], [2.52, 8.088, -11.638], [1.23, 3.793, -10.249], [3.812, 3.793, -10.248], [3.801, 8.839, -10.129], [1.239, 8.838, -10.129], [0.002, 1.23, -9.716], [2.52, 6.338, -9.689], [0.002, 6.304, -9.698], [2.52, 1.27, -9.67], [0.845, 3.773, -8.933], [4.196, 3.774, -8.931], [3.799, 6.306, -8.86], [3.794, 1.251, -8.861], [1.24, 6.304, -8.86], [1.244, 1.251, -8.861], [4.2, 8.811, -8.84], [0.839, 8.81, -8.841], [1.22, 2.527, -8.046], [1.222, 5.027, -8.046], [3.814, 5.028, -8.046], [3.821, 2.527, -8.045], [3.819, 7.559, -8.006], [3.817, 10.068, -8.003], [1.22, 7.558, -8.007], [1.219, 10.067, -8.004], [2.52, 2.545, -7.18], [2.518, 5.007, -7.179], [2.519, 7.578, -7.153], [2.518, 10.048, -7.151], [0.003, 2.501, -7.098], [0.0, 5.058, -7.1], [5.036, 0.033, -7.068], [5.037, 7.525, -7.068], [2.519, 3.777, -6.26], [2.519, 6.291, -6.262], [2.518, 1.264, -6.261], [2.518, 8.813, -6.239], [0.001, 3.78, -6.23], [5.037, 8.814, -6.208], [5.036, 6.289, -6.201], [0.001, 1.268, -6.2], [3.774, 3.778, -5.349], [1.264, 3.777, -5.35], [1.266, 6.291, -5.34], [3.771, 1.266, -5.34], [3.771, 6.29, -5.34], [1.266, 1.264, -5.339], [1.262, 8.813, -5.336], [3.774, 8.813, -5.337], [3.77, 2.522, -4.452], [1.265, 2.521, -4.452], [3.77, 5.035, -4.452], [1.265, 10.073, -4.449], [1.266, 5.035, -4.453], [3.77, 10.074, -4.45], [3.77, 7.553, -4.45], [1.265, 7.553, -4.449], [2.518, 7.553, -3.561], [2.518, 0.0, -3.561], [2.518, 2.518, -3.561], [2.518, 5.036, -3.561], [0.0, 7.553, -3.561], [0.0, 0.0, -3.561], [0.0, 2.518, -3.561], [5.036, 5.036, -3.561], [2.518, 8.812, -2.67], [2.518, 1.259, -2.67], [2.518, 3.777, -2.67], [2.518, 6.294, -2.67], [0.0, 8.812, -2.67], [0.0, 1.259, -2.67], [5.036, 3.777, -2.67], [5.036, 6.294, -2.67], [3.777, 6.294, -1.78], [3.777, 8.812, -1.78], [3.777, 1.259, -1.78], [3.777, 3.777, -1.78], [1.259, 6.294, -1.78], [1.259, 8.812, -1.78], [1.259, 1.259, -1.78], [1.259, 3.777, -1.78], [3.777, 7.553, -0.89], [3.777, 10.071, -0.89], [3.777, 2.518, -0.89], [3.777, 5.036, -0.89], [1.259, 7.553, -0.89], [1.259, 10.071, -0.89], [1.259, 2.518, -0.89], [1.259, 5.036, -0.89], [0.0, 5.036, 0.0], [0.0, 7.553, 0.0], [0.0, 0.0, 0.0], [0.0, 2.518, 0.0], [2.518, 5.036, 0.0], [2.518, 7.553, 0.0], [2.518, 0.0, 0.0], [2.518, 2.518, 0.0], [0.0, 6.294, 0.89], [0.0, 8.812, 0.89], [0.0, 1.259, 0.89], [5.036, 3.777, 0.89], [2.518, 6.294, 0.89], [2.518, 8.812, 0.89], [2.518, 1.259, 0.89], [2.518, 3.777, 0.89], [1.259, 3.777, 1.78], [1.259, 6.294, 1.78], [1.259, 8.812, 1.78], [1.259, 1.259, 1.78], [3.777, 3.777, 1.78], [3.777, 6.294, 1.78], [3.777, 8.812, 1.78], [3.777, 1.259, 1.78], [1.259, 5.036, 2.67], [1.259, 7.553, 2.67], [1.259, 0.0, 2.67], [1.259, 2.518, 2.67], [3.777, 5.036, 2.67], [3.777, 7.553, 2.67], [3.777, 0.0, 2.67], [3.777, 2.518, 2.67], [2.518, 2.518, 3.561], [2.518, 5.036, 3.561], [2.518, 7.553, 3.561], [2.518, 0.0, 3.561], [5.036, 2.518, 3.561], [5.036, 5.036, 3.561], [5.036, 7.553, 3.561], [0.0, 0.0, 3.561], [0.001, 1.258, 4.452], [2.518, 3.777, 4.454], [2.518, 8.814, 4.451], [5.037, 6.295, 4.447], [-0.0, 3.774, 4.452], [-0.001, 8.814, 4.447], [2.518, 6.29, 4.448], [2.518, 1.261, 4.454], [3.78, 6.292, 5.335], [1.254, 8.814, 5.336], [3.781, 1.258, 5.345], [1.257, 3.775, 5.344], [3.778, 3.776, 5.345], [3.781, 8.814, 5.338], [1.256, 1.259, 5.345], [1.257, 6.291, 5.336], [1.258, 7.552, 6.218], [3.779, 7.551, 6.218], [3.779, 2.516, 6.238], [3.779, 0.002, 6.236], [3.782, 5.035, 6.233], [1.257, 2.516, 6.238], [1.255, 5.034, 6.232], [1.257, 0.002, 6.235], [2.518, 5.038, 7.095], [5.036, 7.533, 7.103], [2.518, 7.569, 7.103], [2.518, 2.499, 7.118], [2.517, -0.005, 7.128], [5.036, 0.013, 7.127], [5.035, 2.539, 7.145], [5.036, 5.022, 7.153], [2.518, 3.768, 7.952], [5.036, 8.776, 7.961], [2.518, 6.328, 7.962], [2.517, 8.832, 8.028], [5.035, 1.33, 8.037], [2.518, 1.205, 8.036], [5.035, 6.266, 8.036], [5.035, 3.775, 8.097], [1.22, 8.809, 8.89], [3.816, 8.809, 8.888], [1.295, 6.294, 8.897], [3.74, 6.294, 8.897], [3.701, 3.775, 8.924], [1.334, 3.775, 8.924], [3.779, 1.26, 8.955], [1.256, 1.26, 8.954], [4.194, 10.054, 9.725], [0.841, 10.055, 9.726], [1.674, 5.052, 9.726], [3.363, 5.052, 9.728], [1.262, 7.553, 9.737], [3.774, 7.554, 9.737], [1.681, 2.516, 9.797], [3.355, 2.516, 9.798], [0.0, 7.51, 10.556], [2.518, 7.599, 10.563], [1.214, 10.019, 11.048], [3.821, 10.019, 11.048], [1.348, 5.038, 11.063], [3.687, 5.04, 11.064], [1.345, 2.669, 11.136], [3.691, 2.666, 11.137], [2.518, 3.915, 11.848], [-0.001, 0.154, 12.207], [0.001, 5.095, 12.892], [2.518, 9.32, 13.066], [1.269, 7.13, 13.514], [3.77, 7.131, 13.514], [1.22, 2.061, 13.523], [3.82, 2.064, 13.519], [2.519, 4.826, 14.215], [0.002, 9.304, 14.384], [0.001, 3.769, 15.05], [2.522, 0.462, 15.144], [0.002, 6.319, 15.651], [2.519, 7.901, 15.696], [2.52, 2.869, 16.094], [0.002, 1.279, 16.145], [0.002, 8.748, 16.772], [2.52, 5.44, 16.676], [0.002, 4.325, 17.524], [2.52, 9.884, 17.56], [1.263, 2.075, 18.228], [1.268, 7.088, 18.281], [3.772, 7.088, 18.281], [3.777, 2.075, 18.228], [2.52, 4.314, 18.934], [0.002, 9.908, 18.967], [0.002, 5.434, 19.809], [2.52, 8.753, 19.813], [2.52, 1.287, 20.344], [0.002, 2.857, 20.34], [0.002, 7.874, 20.898], [2.52, 6.315, 20.901], [2.52, 3.794, 21.387], [0.002, 0.335, 21.401]]}}, {"contact_face": "(101)", "contact_strains_percent": [4.5, -6.9], "area_angstrom2": 50.7, "formula": "C160Mo30O16Si18", "electron_barrier_eV": 3.49, "hole_barrier_eV": 1.81, "interface_energy_J_per_m2": -1.91, "k_mesh": [4, 4, 1], "largest_force_eV_per_angstrom": 0.326, "relaxation_settled": true, "thickest_mixed_layer_angstrom": 0.0, "contact_atoms": 48, "contact_atoms_over_3.6_angstrom_from_the_semiconductors": 37, "structure_from_the_learned_potential": {"lattice_angstrom": [[5.035, 5.035, 0.0], [-5.035, 5.035, 0.0], [-4.271, -0.551, 34.232]], "species": ["Mo", "Mo", "Si", "Mo", "Si", "Mo", "Mo", "Si", "Mo", "Mo", "Mo", "Si", "Mo", "Si", "O", "O", "O", "O", "O", "O", "O", "O", "C", "C", "C", "C", "C", "C", "C", "C", "C", "C", "C", "C", "C", "C", "C", "C", "C", "C", "C", "C", "C", "C", "C", "C", "C", "C", "C", "C", "C", "C", "C", "C", "C", "C", "C", "C", "C", "C", "C", "C", "C", "C", "C", "C", "C", "C", "C", "C", "C", "C", "C", "C", "C", "C", "C", "C", "C", "C", "C", "C", "C", "C", "C", "C", "C", "C", "C", "C", "C", "C", "C", "C", "C", "C", "C", "C", "C", "C", "C", "C", "C", "C", "C", "C", "C", "C", "C", "C", "C", "C", "C", "C", "C", "C", "C", "C", "C", "C", "C", "C", "C", "C", "C", "C", "C", "C", "C", "C", "C", "C", "C", "C", "C", "C", "C", "C", "C", "C", "C", "C", "C", "C", "C", "C", "C", "C", "C", "C", "C", "C", "C", "C", "C", "C", "C", "C", "C", "C", "C", "C", "C", "C", "C", "C", "C", "C", "C", "C", "C", "C", "C", "C", "C", "C", "C", "C", "C", "C", "C", "C", "O", "O", "O", "O", "O", "O", "O", "O", "Si", "Mo", "Si", "Mo", "Mo", "Mo", "Si", "Mo", "Mo", "Si", "Mo", "Mo", "Si", "Mo", "Si", "Mo", "Mo", "Si", "Mo", "Mo", "Si", "Mo", "Si", "Mo", "Mo", "Si", "Mo", "Mo", "Si", "Mo", "Si", "Mo", "Mo", "Si"], "cartesian_positions_angstrom": [[-0.373, 1.895, -12.646], [-0.278, 6.552, -12.5], [-1.119, 4.283, -12.492], [3.979, 4.272, -12.427], [2.257, 6.076, -12.121], [-3.253, 5.446, -11.61], [1.126, 4.049, -11.24], [0.683, 8.335, -10.807], [-1.791, 2.83, -10.587], [-1.833, 7.452, -10.425], [3.837, 5.276, -9.966], [0.594, 2.046, -9.842], [1.192, 6.121, -9.706], [-1.387, 5.073, -9.614], [-1.99, 7.588, -8.502], [2.517, 5.12, -8.405], [-0.048, 9.975, -8.38], [-0.096, 5.102, -8.367], [-2.507, 4.995, -8.344], [0.698, 2.498, -8.182], [-1.538, 2.545, -7.927], [1.113, 7.522, -7.831], [-0.169, 2.512, -7.183], [-1.885, 7.558, -7.188], [4.593, 5.028, -7.088], [2.936, 5.061, -7.074], [2.418, 7.561, -7.046], [-2.09, 5.028, -7.05], [-0.444, 5.048, -7.029], [-0.14, 7.551, -6.906], [2.644, 3.772, -6.307], [-0.073, 1.264, -6.279], [-2.386, 6.308, -6.286], [-0.067, 3.769, -6.272], [2.53, 6.29, -6.209], [-2.514, 3.794, -6.206], [-0.04, 8.836, -6.174], [-0.043, 6.279, -6.157], [1.279, 3.762, -5.449], [1.278, 1.278, -5.442], [-3.781, 3.824, -5.348], [1.258, 6.247, -5.35], [-1.258, 1.288, -5.3], [-1.267, 3.743, -5.298], [-1.256, 8.816, -5.273], [-1.255, 6.298, -5.258], [1.265, 2.524, -4.511], [1.267, 5.016, -4.473], [-3.77, 5.056, -4.474], [1.258, 7.551, -4.463], [-1.264, 5.029, -4.418], [3.772, 5.043, -4.424], [-1.258, 2.519, -4.42], [-1.265, 7.556, -4.409], [0.0, 0.0, -3.561], [0.0, 2.518, -3.561], [-2.518, 2.518, -3.561], [-2.518, 5.036, -3.561], [2.518, 2.518, -3.561], [2.518, 5.036, -3.561], [0.0, 5.036, -3.561], [0.0, 7.553, -3.561], [0.0, 1.259, -2.67], [0.0, 3.777, -2.67], [-2.518, 3.777, -2.67], [-2.518, 6.294, -2.67], [2.518, 3.777, -2.67], [2.518, 6.294, -2.67], [0.0, 6.294, -2.67], [0.0, 8.812, -2.67], [-3.777, 3.777, -1.78], [1.259, 1.259, -1.78], [-1.259, 1.259, -1.78], [-1.259, 3.777, -1.78], [-1.259, 6.294, -1.78], [3.777, 3.777, -1.78], [1.259, 3.777, -1.78], [1.259, 6.294, -1.78], [-3.777, 5.036, -0.89], [1.259, 2.518, -0.89], [-1.259, 2.518, -0.89], [-1.259, 5.036, -0.89], [-1.259, 7.553, -0.89], [3.777, 5.036, -0.89], [1.259, 5.036, -0.89], [1.259, 7.553, -0.89], [-2.518, 2.518, 0.0], [-2.518, 5.036, 0.0], [0.0, 0.0, 0.0], [0.0, 2.518, 0.0], [0.0, 5.036, 0.0], [0.0, 7.553, 0.0], [2.518, 2.518, 0.0], [2.518, 5.036, 0.0], [-2.518, 3.777, 0.89], [-2.518, 6.294, 0.89], [0.0, 1.259, 0.89], [0.0, 3.777, 0.89], [0.0, 6.294, 0.89], [0.0, 8.812, 0.89], [2.518, 3.777, 0.89], [2.518, 6.294, 0.89], [-1.259, 1.259, 1.78], [-1.259, 3.777, 1.78], [-3.777, 3.777, 1.78], [1.259, 1.259, 1.78], [1.259, 3.777, 1.78], [1.259, 6.294, 1.78], [-1.259, 6.294, 1.78], [3.777, 3.777, 1.78], [-1.259, 2.518, 2.67], [-1.259, 5.036, 2.67], [-3.777, 5.036, 2.67], [1.259, 2.518, 2.67], [1.259, 5.036, 2.67], [1.259, 7.553, 2.67], [-1.259, 7.553, 2.67], [3.777, 5.036, 2.67], [0.0, 0.0, 3.561], [0.0, 2.518, 3.561], [-2.518, 2.518, 3.561], [-2.518, 5.036, 3.561], [2.518, 2.518, 3.561], [2.518, 5.036, 3.561], [0.0, 5.036, 3.561], [0.0, 7.553, 3.561], [2.52, 3.777, 4.447], [2.529, 6.293, 4.438], [-2.514, 6.295, 4.446], [-0.001, 6.295, 4.454], [-0.001, 3.776, 4.454], [-2.515, 3.775, 4.445], [0.002, 1.256, 4.456], [0.005, 8.816, 4.456], [1.28, 6.284, 5.327], [3.767, 3.771, 5.336], [1.272, 3.769, 5.337], [-3.759, 3.767, 5.341], [-1.27, 6.294, 5.339], [-1.271, 3.777, 5.34], [3.766, 6.288, 5.336], [-3.759, 6.289, 5.336], [1.27, 5.033, 6.231], [-3.768, 5.029, 6.232], [-1.273, 7.551, 6.228], [1.275, 2.508, 6.228], [-1.276, 5.036, 6.231], [1.279, 7.542, 6.229], [-1.274, 2.511, 6.221], [3.76, 5.03, 6.225], [-0.002, 2.51, 7.06], [-0.006, 5.032, 7.071], [0.002, 7.55, 7.066], [-5.039, 5.032, 7.072], [-2.515, 7.54, 7.164], [-2.515, 2.52, 7.172], [2.518, 5.03, 7.169], [-2.521, 5.036, 7.174], [-0.0, 3.763, 7.915], [0.003, 1.257, 7.931], [-0.005, 6.303, 7.932], [0.007, 8.802, 7.93], [2.516, 3.762, 8.074], [2.515, 6.301, 8.1], [-2.518, 6.288, 8.112], [-2.513, 3.774, 8.106], [1.181, 3.768, 8.874], [-1.179, 8.814, 8.896], [-1.17, 1.268, 8.914], [-1.166, 3.769, 8.914], [1.167, 6.287, 8.916], [1.176, 1.256, 8.922], [-1.18, 6.308, 8.93], [1.175, 8.799, 8.927], [4.198, 5.038, 9.695], [-0.81, 5.035, 9.696], [0.81, 5.009, 9.685], [0.839, 2.523, 9.706], [-0.785, 2.525, 9.755], [-4.231, 5.02, 9.748], [0.81, 7.544, 9.769], [-0.833, 7.582, 9.775], [3.64, 5.047, 10.975], [1.377, 2.545, 11.006], [1.238, 4.947, 10.992], [-1.222, 5.08, 11.012], [1.289, 7.498, 11.055], [-1.148, 2.534, 11.081], [-3.844, 5.004, 11.079], [-1.265, 7.691, 11.129], [2.462, 3.809, 11.585], [-2.516, 3.72, 12.184], [-0.263, 4.93, 12.487], [-0.134, 9.762, 12.646], [0.082, 2.421, 12.784], [0.461, 7.184, 13.067], [2.846, 6.616, 13.535], [-2.591, 6.032, 13.774], [1.914, 4.383, 13.997], [-3.606, 3.899, 14.625], [-1.102, 3.474, 14.958], [-0.355, 0.643, 15.001], [-0.245, 5.729, 14.993], [-1.066, 8.086, 15.156], [1.303, 2.586, 15.485], [1.9, 6.855, 15.878], [-2.587, 5.652, 16.466], [3.015, 4.875, 16.852], [0.452, 4.431, 17.14], [-0.332, 1.689, 17.273], [-0.354, 6.749, 17.26], [0.478, 9.071, 17.398], [-2.015, 3.563, 17.635], [2.459, 2.831, 18.047], [1.929, 6.612, 18.716], [-3.675, 5.893, 19.098], [-1.102, 5.408, 19.359], [-0.316, 2.733, 19.491], [-0.303, 7.74, 19.492], [3.92, 5.021, 19.612], [1.377, 4.566, 19.934], [-3.094, 3.814, 20.234], [2.472, 2.565, 20.907], [3.041, 6.857, 21.244]]}, "structure_relaxed_in_r2scan": {"lattice_angstrom": [[5.035, 5.035, 0.0], [-5.035, 5.035, 0.0], [-4.251, -0.504, 34.317]], "species": ["Mo", "Mo", "Si", "Mo", "Si", "Mo", "Mo", "Si", "Mo", "Mo", "Mo", "Si", "Mo", "Si", "O", "O", "O", "O", "O", "O", "O", "O", "C", "C", "C", "C", "C", "C", "C", "C", "C", "C", "C", "C", "C", "C", "C", "C", "C", "C", "C", "C", "C", "C", "C", "C", "C", "C", "C", "C", "C", "C", "C", "C", "C", "C", "C", "C", "C", "C", "C", "C", "C", "C", "C", "C", "C", "C", "C", "C", "C", "C", "C", "C", "C", "C", "C", "C", "C", "C", "C", "C", "C", "C", "C", "C", "C", "C", "C", "C", "C", "C", "C", "C", "C", "C", "C", "C", "C", "C", "C", "C", "C", "C", "C", "C", "C", "C", "C", "C", "C", "C", "C", "C", "C", "C", "C", "C", "C", "C", "C", "C", "C", "C", "C", "C", "C", "C", "C", "C", "C", "C", "C", "C", "C", "C", "C", "C", "C", "C", "C", "C", "C", "C", "C", "C", "C", "C", "C", "C", "C", "C", "C", "C", "C", "C", "C", "C", "C", "C", "C", "C", "C", "C", "C", "C", "C", "C", "C", "C", "C", "C", "C", "C", "C", "C", "C", "C", "C", "C", "C", "C", "O", "O", "O", "O", "O", "O", "O", "O", "Si", "Mo", "Si", "Mo", "Mo", "Mo", "Si", "Mo", "Mo", "Si", "Mo", "Mo", "Si", "Mo", "Si", "Mo", "Mo", "Si", "Mo", "Mo", "Si", "Mo", "Si", "Mo", "Mo", "Si", "Mo", "Mo", "Si", "Mo", "Si", "Mo", "Mo", "Si"], "cartesian_positions_angstrom": [[-0.372, 1.873, -12.729], [-0.289, 6.528, -12.559], [-1.106, 4.273, -12.519], [3.968, 4.277, -12.468], [2.251, 6.084, -12.182], [-3.226, 5.442, -11.602], [1.146, 4.083, -11.24], [0.681, 8.293, -10.892], [-1.777, 2.834, -10.61], [-1.825, 7.417, -10.449], [3.85, 5.266, -9.976], [0.601, 2.068, -9.864], [1.241, 6.078, -9.746], [-1.396, 5.075, -9.632], [-2.006, 7.593, -8.517], [2.525, 5.111, -8.403], [-0.066, 9.968, -8.387], [-0.119, 5.116, -8.392], [-2.518, 4.988, -8.348], [0.702, 2.498, -8.19], [-1.547, 2.532, -7.949], [1.109, 7.528, -7.832], [-0.184, 2.508, -7.208], [-1.871, 7.556, -7.207], [4.58, 5.021, -7.092], [2.936, 5.056, -7.075], [2.409, 7.556, -7.056], [-2.093, 5.024, -7.058], [-0.444, 5.05, -7.05], [-0.125, 7.55, -6.916], [2.637, 3.767, -6.31], [-0.08, 1.265, -6.29], [-2.393, 6.308, -6.298], [-0.068, 3.764, -6.29], [2.524, 6.285, -6.218], [-2.513, 3.786, -6.211], [-0.04, 8.829, -6.175], [-0.039, 6.278, -6.161], [1.272, 3.755, -5.452], [1.272, 1.276, -5.454], [-3.781, 3.823, -5.356], [1.258, 6.253, -5.35], [-1.266, 1.288, -5.302], [-1.266, 3.741, -5.302], [-1.256, 8.813, -5.272], [-1.258, 6.301, -5.263], [1.262, 2.514, -4.514], [1.268, 5.012, -4.48], [-3.768, 5.057, -4.481], [1.256, 7.557, -4.46], [-1.264, 5.027, -4.424], [3.771, 5.044, -4.428], [-1.256, 2.516, -4.422], [-1.264, 7.554, -4.408], [0.0, 0.0, -3.561], [0.0, 2.518, -3.561], [-2.518, 2.518, -3.561], [-2.518, 5.036, -3.561], [2.518, 2.518, -3.561], [2.518, 5.036, -3.561], [0.0, 5.036, -3.561], [0.0, 7.553, -3.561], [0.0, 1.259, -2.67], [0.0, 3.777, -2.67], [-2.518, 3.777, -2.67], [-2.518, 6.294, -2.67], [2.518, 3.777, -2.67], [2.518, 6.294, -2.67], [0.0, 6.294, -2.67], [0.0, 8.812, -2.67], [-3.777, 3.777, -1.78], [1.259, 1.259, -1.78], [-1.259, 1.259, -1.78], [-1.259, 3.777, -1.78], [-1.259, 6.294, -1.78], [3.777, 3.777, -1.78], [1.259, 3.777, -1.78], [1.259, 6.294, -1.78], [-3.777, 5.036, -0.89], [1.259, 2.518, -0.89], [-1.259, 2.518, -0.89], [-1.259, 5.036, -0.89], [-1.259, 7.553, -0.89], [3.777, 5.036, -0.89], [1.259, 5.036, -0.89], [1.259, 7.553, -0.89], [-2.518, 2.518, 0.0], [-2.518, 5.036, 0.0], [0.0, 0.0, 0.0], [0.0, 2.518, 0.0], [0.0, 5.036, 0.0], [0.0, 7.553, 0.0], [2.518, 2.518, 0.0], [2.518, 5.036, 0.0], [-2.518, 3.777, 0.89], [-2.518, 6.294, 0.89], [0.0, 1.259, 0.89], [0.0, 3.777, 0.89], [0.0, 6.294, 0.89], [0.0, 8.812, 0.89], [2.518, 3.777, 0.89], [2.518, 6.294, 0.89], [-1.259, 1.259, 1.78], [-1.259, 3.777, 1.78], [-3.777, 3.777, 1.78], [1.259, 1.259, 1.78], [1.259, 3.777, 1.78], [1.259, 6.294, 1.78], [-1.259, 6.294, 1.78], [3.777, 3.777, 1.78], [-1.259, 2.518, 2.67], [-1.259, 5.036, 2.67], [-3.777, 5.036, 2.67], [1.259, 2.518, 2.67], [1.259, 5.036, 2.67], [1.259, 7.553, 2.67], [-1.259, 7.553, 2.67], [3.777, 5.036, 2.67], [0.0, 0.0, 3.561], [0.0, 2.518, 3.561], [-2.518, 2.518, 3.561], [-2.518, 5.036, 3.561], [2.518, 2.518, 3.561], [2.518, 5.036, 3.561], [0.0, 5.036, 3.561], [0.0, 7.553, 3.561], [2.517, 3.777, 4.445], [2.517, 6.294, 4.446], [-2.517, 6.294, 4.444], [0.003, 6.294, 4.456], [0.002, 3.776, 4.455], [-2.517, 3.776, 4.445], [0.0, 1.258, 4.453], [0.002, 8.811, 4.455], [1.273, 6.294, 5.345], [3.764, 3.774, 5.341], [1.272, 3.775, 5.342], [-3.762, 3.773, 5.341], [-1.27, 6.293, 5.341], [-1.271, 3.775, 5.341], [3.764, 6.291, 5.342], [-3.763, 6.292, 5.338], [1.268, 5.035, 6.228], [-3.759, 5.033, 6.231], [-1.27, 7.55, 6.23], [1.274, 2.512, 6.226], [-1.275, 5.035, 6.232], [1.276, 7.553, 6.231], [-1.273, 2.514, 6.23], [3.768, 5.032, 6.233], [0.001, 2.512, 7.066], [-0.004, 5.038, 7.07], [0.005, 7.553, 7.073], [-5.028, 5.027, 7.077], [-2.516, 7.552, 7.17], [-2.518, 2.508, 7.18], [2.515, 5.04, 7.169], [-2.518, 5.028, 7.185], [-0.007, 3.767, 7.907], [0.006, 1.254, 7.926], [-0.002, 6.305, 7.931], [0.004, 8.803, 7.932], [2.517, 3.776, 8.081], [2.513, 6.296, 8.109], [-2.52, 6.29, 8.103], [-2.525, 3.763, 8.11], [1.174, 3.77, 8.87], [-1.18, 8.805, 8.895], [-1.178, 1.256, 8.91], [-1.178, 3.774, 8.903], [1.175, 6.297, 8.921], [1.184, 1.249, 8.926], [-1.186, 6.301, 8.916], [1.173, 8.801, 8.938], [4.203, 5.026, 9.705], [-0.797, 5.033, 9.698], [0.828, 5.017, 9.677], [0.826, 2.523, 9.708], [-0.79, 2.52, 9.729], [-4.24, 5.02, 9.757], [0.798, 7.547, 9.791], [-0.857, 7.57, 9.753], [3.678, 5.011, 11.007], [1.299, 2.567, 11.029], [1.247, 4.949, 10.987], [-1.198, 5.075, 11.012], [1.219, 7.525, 11.095], [-1.193, 2.499, 11.039], [-3.82, 5.016, 11.08], [-1.35, 7.656, 11.054], [2.462, 3.767, 11.606], [-2.478, 3.677, 12.246], [-0.193, 4.967, 12.434], [-0.091, 9.737, 12.655], [-0.015, 2.438, 12.786], [0.448, 7.187, 13.175], [2.819, 6.615, 13.614], [-2.647, 5.967, 13.782], [1.921, 4.357, 13.986], [-3.586, 3.901, 14.731], [-1.085, 3.471, 15.029], [-0.381, 0.616, 15.014], [-0.271, 5.716, 15.019], [-1.08, 8.098, 15.243], [1.285, 2.554, 15.484], [1.875, 6.851, 15.97], [-2.583, 5.659, 16.546], [3.027, 4.901, 16.924], [0.478, 4.453, 17.201], [-0.349, 1.699, 17.306], [-0.352, 6.754, 17.32], [0.488, 9.077, 17.453], [-2.009, 3.558, 17.672], [2.444, 2.855, 18.041], [1.931, 6.613, 18.806], [-3.713, 5.932, 19.143], [-1.146, 5.431, 19.383], [-0.324, 2.757, 19.528], [-0.32, 7.76, 19.542], [3.852, 5.024, 19.658], [1.34, 4.559, 19.959], [-3.108, 3.846, 20.242], [2.488, 2.603, 20.945], [3.049, 6.902, 21.301]]}}], "run_times": ["structure search with the learned potential PET-MAD, 2 runs (224 to 240 atoms): 2,223 to 2,656 s each on 16 vCPUs (AMD EPYC).", "r²SCAN relaxation in our DFT code, 2 runs (224 to 240 atoms): 431 to 1,518 s each on 16 vCPUs (Intel Xeon).", "r²SCAN single point in our DFT code, 2 runs (224 to 240 atoms): 594 to 1,245 s each on 16 vCPUs (AMD EPYC)."]}